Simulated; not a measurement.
{"formula": "LaCu2InGe", "space_group": "P4/nmm", "property": "electric field gradients and quadrupole couplings", "method": {"name": "r²SCAN", "program": "dft", "known_error": "In our tests on 74 crystals, 83 quadrupole couplings of various elements lay typically 10% from the measured ones, and within 25% four times in five, though small ones can be far off."}, "notes": ["The gradients are for atoms at rest. Vzz is the tensor's principal value of largest size. A coupling is the size of eQVzz/h, for the isotope's tabulated quadrupole moment Q (Stone, IAEA, INDC(NDS)-0833, 2021). A site's number counts its element's sites in the structure's order.", "Spin–orbit coupling is left out, which can move the gradients at and beside In. In our tests it moved some heavy elements' by next to nothing, and Bi's in Bi₂Se₃ by over half."], "caution": "Some of these results are doubtful; see the notes after them.", "structure": {"origin_choice": 2, "cell": {"a": 4.297, "c": 10.6}, "sites": [["La", "2c", 0.25, 0.25, 0.224], ["Cu", "2a", 0.75, 0.25, 0], ["Cu", "2c", 0.25, 0.25, 0.6529], ["In", "2b", 0.75, 0.25, 0.5], ["Ge", "2c", 0.25, 0.25, 0.8787]], "relaxed_in": "r²SCAN", "starting_structure": "a guess, made by putting other elements into a known structure and scaling its cell"}, "values": {"sites": {"La": {"Vzz_1e21_V_per_m2": 6.64, "asymmetry": 0.0, "isotope": "139La", "quadrupole_coupling_size_MHz": 33.1, "highest_NQR_line_MHz": 7.09}, "Cu1": {"Vzz_1e21_V_per_m2": -0.67, "asymmetry": 0.0, "Vzz_axis": "along c", "isotope": "63Cu", "quadrupole_coupling_size_MHz": 3.54, "highest_NQR_line_MHz": 1.77}, "Cu2": {"Vzz_1e21_V_per_m2": -1.23, "asymmetry": 0.0, "Vzz_axis": "along c (towards a neighbouring Ge)", "isotope": "63Cu", "quadrupole_coupling_size_MHz": 6.56, "highest_NQR_line_MHz": 3.28}, "In": {"Vzz_1e21_V_per_m2": -8.69, "asymmetry": 0.0, "isotope": "115In", "quadrupole_coupling_size_MHz": 162, "highest_NQR_line_MHz": 27.0}, "Ge": {"Vzz_1e21_V_per_m2": 1.93, "asymmetry": 0.0, "isotope": "73Ge", "quadrupole_coupling_size_MHz": 9.16, "highest_NQR_line_MHz": 1.53}}}, "ground_state": {"method": "r²SCAN", "program": "dft", "energy_above_hull_meV_per_atom": 0, "magnetic_order": "none"}, "notes_on_the_results": {"notes": ["At Cu2, a coarser mesh of k-points changes the gradient by 6%.", "By Löwdin's projections, Cu1's d orbitals hold 9.69 electrons, and dxy + dx²−y² − (dxz + dyz)/2 − dz² is +0.02, with z along the axis of Vzz; Cu2's d orbitals hold 9.72 electrons, and dxy + dx²−y² − (dxz + dyz)/2 − dz² is +0.01, with z along the axis of Vzz. These counts move charge from anions to cations, so they compare only between sites with like neighbours, and to about 0.03 electron. A positive imbalance makes Vzz more positive, but uneven p orbitals, which aren't counted, often outweigh it.", "At La, In and Ge, a coarser mesh of k-points may change the gradient by up to a quarter, or by 0.04 × 10²¹ V/m² where it is small."]}, "run_times": {"this_property": ["r²SCAN single point with electric field gradients (10 atoms, 1,960 k-points): 19 s on 16 vCPUs (AMD EPYC).", "r²SCAN single point with electric field gradients (10 atoms, 968 k-points): 37 s on 4 vCPUs (AMD EPYC).", "r²SCAN single point (10 atoms, 432 k-points): 22 s on 4 vCPUs (AMD EPYC).", "Together these used 9.0 vCPU-minutes."]}}